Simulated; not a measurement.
{"formula": "ZnP2S6", "space_group": "C2/c", "property": "point defect", "of": {"defect": "In on Zn's site"}, "method": {"name": "DD-RSH-CAM supercell at one k-point, with the atoms held where r²SCAN left them after a search in PBEsol, and corrected for its size", "program": "VASP 6.6.1, with our DFT code for the band gap and the permittivities, and pydefect 0.10.1 for the correction", "known_error": "Seventeen donors' levels were 0.19 eV from measured ones on average, but the six deeper than 0.1 eV were 0.4 off and the worst 1.7."}, "notes": ["Charges from +1 to −3 were calculated, in a supercell of 54 atoms whose images lie 11.2 Å apart. There, at one mean-value k-point, away from Γ, VASP relaxed 19 defect structures with PBEsol, and then, with r²SCAN, the best at each charge that the defect held. A relaxation stops, often at its first step in the second functional, once it is predicted to gain under 4 meV more in the first or 8 meV in the second, and that gain is counted. One that runs out of steps may have up to 50 meV left. The size correction (after Kumagai and Oba) uses a static permittivity of 7.5 to 10.8 by axis.", "Only the nearest neighbours are listed, so longer bonds may be left out.", "The remaining notes are on the crystal's structure and ground state.", "The gap in r²SCAN is typically 20 to 30% too narrow, by our tests."], "caution": "Some of these results are doubtful; see the notes after them.", "structure": {"cell": {"a": 12.508, "b": 12.54, "c": 5.671, "beta": 116.63}, "sites": [["Zn", "4e", 0, 0.2132, 0.25], ["P", "8f", 0.219, 0.4152, 0.3005], ["S", "8f", 0.1067, 0.0864, 0.5923], ["S", "8f", 0.1299, 0.2854, 0.1034], ["S", "8f", 0.1515, 0.44, 0.5793]], "relaxed_in": "r²SCAN", "starting_structure": "a calculated one from the Alexandria database"}, "values": {"host_band_gap_eV": 3.6, "stable_charges": [1, -1, -3], "transition_levels": [{"charges": "+1/-1", "above_valence_band_eV": 2.2, "below_conduction_band_eV": 1.4}, {"charges": "-1/-3", "above_valence_band_eV": 2.45, "below_conduction_band_eV": 1.14}]}, "ground_state": {"method": "r²SCAN", "program": "our DFT code", "energy_above_hull_meV_per_atom": 45, "magnetic_order": "none"}, "notes_on_the_results": {"notes": ["VASP then ran DD-RSH-CAM on five of the defect's structures and on the perfect cell, with the atoms held. Those are the states that were stable in r²SCAN or might become so, and the hybrid hasn't tested any other charge. The valence-band top is the perfect cell's highest level, moved by r²SCAN's step from its k-point to the true top, and the gap of 3.6 eV is DD-RSH-CAM's by our DFT code. DD-RSH-CAM's share of exact exchange falls from 100% at short range to 18% at long range, which is the inverse of the crystal's electronic permittivity, and is half way between at 0.4 Å.", "As the Fermi level rises through the gap, the defect's charge goes from +1 to −1, then −3. (+1/−1) lies 2.20 eV above the valence-band top and 1.40 eV below the conduction-band bottom. It takes more than one electron at once (negative U), and there the charge 0 lies 0.15 eV higher. (−1/−3) lies 2.45 eV above the valence-band top and 1.14 eV below the conduction-band bottom. It takes more than one electron at once (negative U), and there the charge −2 lies 0.33 eV higher.", "Counting from the valence-band top, the study from r²SCAN's energies, in HSE06's gap of 3.0 eV, has (+1/−1) at 1.84 eV; (−1/−3) at 2.11 eV. That puts (+1/−1) 1.20 eV and (−1/−3) 0.94 eV below HSE06's conduction-band bottom.", "At a charge of +1, it has 4 S at 2.44 to 2.51 Å, where Zn had 4 S at 2.32 to 2.40 Å. At a charge of −1, it has 5 S at 2.51 to 2.64 Å, where Zn had 4 S at 2.32 to 2.40 Å, and lies 0.3 Å off the site, and 2 S atoms have moved 0.7 to 0.9 Å off their sites. At a charge of −3, it has 6 S at 2.54 to 2.69 Å, where Zn had 4 S at 2.32 to 2.40 Å, and lies 0.3 Å off the site, and 2 S atoms have moved 0.8 to 1.0 Å towards the defect's site.", "At a charge of −3 at least one starting structure didn't settle, or rearranged the whole cell, and is left out."]}, "run_times": {"this_property": ["Our DFT code, r²SCAN DFPT permittivity and Born charges with their ground state (18 atoms, 45 k-points, further k-points of its own for the field's response): 20 s on 16 vCPUs (AMD EPYC).", "Our DFT code, RPA@r²SCAN dielectric matrix at one q-point with its ground state (18 atoms, 2 k-points, 1,659 empty bands, 150 eV screening cutoff): 56 s on 16 vCPUs (Intel Xeon).", "Our DFT code, DD-RSH-CAM single point (18 atoms, 24 k-points): 2.6 min on 16 vCPUs (Intel Xeon).", "Our DFT code, DD-RSH-CAM's screened stand-in single point with band energies (18 atoms, 24 k-points, bands at 3 k-points): 3.3 min on 16 vCPUs (Intel Xeon).", "Our DFT code, r²SCAN single point (18 atoms, 24 k-points): 16 s on 4 vCPUs (Intel Xeon).", "Our DFT code, HSE06 single point with band energies (18 atoms, 24 k-points, bands at 3 k-points): 69 s on 16 vCPUs (AMD EPYC).", "Our DFT code, r²SCAN single point with band energies (18 atoms, 45 k-points, bands at 4 k-points): 18 s on 4 vCPUs (Intel Xeon).", "Our DFT code, r²SCAN DFPT Γ-point phonons, permittivity and Born charges with their ground state (18 atoms, 45 k-points, further k-points of its own for the field's response): 35 s on 16 vCPUs (AMD EPYC).", "pydefect, finite-size charge corrections, 24 runs: 2 to 3 s each on 4 vCPUs (AMD EPYC), summing to 53 s.", "Its runs, timed or not, include those on the perfect crystal, and the semilocal search for the defect's structures."]}}